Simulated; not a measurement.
{"formula": "Sr2YAlCr2O7", "space_group": "Ima2", "property": "altermagnetism and spin splitting", "method": {"name": "r²SCAN+U (U = 1 eV on Cr)", "program": "dft", "known_error": "Its classing of a given order agreed with a second analysis for all 137 antiferromagnets in our tests, and r²SCAN overstated the largest splitting by 40% in the one metal that we set against photoemission (Yang et al., arXiv:2405.12575)."}, "notes": ["These values belong to the calculated collinear order, which may well not be the real one, and another order would have others.", "The remaining notes are on the crystal's structure and ground state.", "In our tests on oxides, the gap in r²SCAN with a U missed measured ones by 0.5 eV on average, and was about as often too wide as too narrow.", "r²SCAN+U can choose the wrong magnetic order, or give one to a crystal that really has none."], "caution": "Some of these results are doubtful; see the notes after them.", "structure": {"cell": {"a": 22.187, "b": 5.613, "c": 5.465}, "sites": [["Sr", "8c", 0.1547, 0.0207, 0], ["Y", "4a", 0, 0, 0.0032], ["Al", "4b", 0.25, 0.5742, 0.9751], ["Cr", "8c", 0.0702, 0.5007, 0.0073], ["O", "4b", 0.25, 0.6625, 0.66], ["O", "8c", 0.0654, 0.2253, 0.2321], ["O", "8c", 0.0694, 0.7236, 0.2848], ["O", "8c", 0.1795, 0.0558, 0.5257]], "relaxed_in": "r²SCAN+U (U = 1 eV on Cr)", "starting_structure": "a calculated one from the Materials Project"}, "values": {"is_altermagnet": true, "largest_spin_moment_within_a_sphere_μB": 2.76, "wave_type": "d", "mean_splitting_in_the_top_1_eV_of_filled_states_eV": 0.01, "mean_splitting_in_the_bottom_1_eV_of_empty_states_eV": 0.018, "largest_splitting_in_those_filled_states_eV": 0.053, "is_clearly_below_other_sorts_of_order": false, "best_other_order_less_best_altermagnet_meV_per_magnetic_atom": -0.2}, "ground_state": {"method": "r²SCAN+U", "program": "dft", "energy_above_hull_meV_per_atom": 50, "magnetic_order": "antiferromagnetic"}, "notes_on_the_results": {"notes": ["In the calculated order, spins are opposed in all of the Cr–Cr pairs at 3.12 Å and in all at 3.92 Å. The real crystal's pattern can be another.", "It is an altermagnet, of d-wave type. No translation or inversion takes one spin's atoms to the other's, but a twofold rotation does. So the two spins' bands are split, with a sign that changes across two surfaces through Γ. Of the orders that were searched, the best that isn't an altermagnet lies within 0.5 meV per Cr of it, which is too close to rank. That compares the best order of each sort on the structure and k-points of the search's rougher runs, and so leaves out what each gains by relaxing. The two oppose about the same shares of the near pairs of spins, so a list of orders by those shares may show them as one. An order that alternates from cell to cell is no altermagnet. For each of the 4 distinct ways to double the cell, the one that is most like this order was also run, with no atom moved from this order's own relaxed structure. The lowest of those, which alternates across the (100) planes, lies within 0.5 meV per Cr of it, which is too close to rank. The energy that is given for the best other order counts the lowest of the doubled cells too.", "The splittings leave out spin–orbit coupling, and are between each band and the same band of the other spin at its k-point. A mean splitting is over a mesh of 251 k-points that is skewed to keep off the planes where symmetry allows no splitting. The largest splitting found in the top 1 eV of the filled states is 0.053 eV, between −0.27 and −0.22 eV from the valence top, at a point near k = (0, 0.37, 0.5). Bands are paired in order of energy, which understates a splitting where they cross. Here k is in the reciprocal axes of the conventional cell.", "The remaining notes are on the crystal's structure and ground state.", "The lowest calculated mixture of competing phases rests on the fitted energy of Cr, with which that metal's compounds are usually off by 0.1 eV for each of its atoms, and seldom by over 0.3. Alloys and other metal-rich compounds of Cr are left out in r²SCAN+U, and one of them might lower the mixture."]}, "run_times": {"this_property": ["r²SCAN+U single point with band energies (26 atoms, 147 k-points, bands at 125 k-points, spin-polarised): 97 s on 16 vCPUs (AMD EPYC).", "r²SCAN+U single point, 5 runs (spin-polarised): from 33 s (26 atoms, 72 k-points) to 67 s (52 atoms, 36 k-points) on 16 vCPUs (AMD EPYC), summing to 4.4 min.", "Together these used 97 vCPU-minutes."]}}